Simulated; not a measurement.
{"formula": "PtSeO3", "space_group": "C2/m", "property": "relaxed structure and formation energy", "method": {"name": "r²SCAN+rVV10", "program": "dft", "known_error": "On layered crystals in our tests, it missed measured formation enthalpies by 0.08 eV per atom and volumes by 1.9% on average. Its competing phases and elements may have used any of our builds. Put on one zero, their energies agreed within 0.13 meV per atom in nine of ten, but about one magnetic run in fifty ended in another state."}, "notes": ["A learned potential took the relaxation's first steps, and DFT finished it. No distortion of lower symmetry was looked for, except any that an order of spins or orbitals brings, so the crystal may be unstable against one.", "The values with spin–orbit coupling rest on a further run, with no atom moved. All the others leave it out.", "The hull is built from a list of measured and predicted phases of these elements, in the same method. Most of those were relaxed by a learned potential and then loosely by DFT, which in a few left the potential's cell as it was.", "In our tests the cohesive energies of 22 transition metals missed by 0.4 eV per atom on average, and a compound carries its elements' errors in proportion.", "A label such as O1 counts that element's sites, in the structure's order.", "The formation energy is relative to fcc Pt, trigonal Se and O₂ molecules.", "With spin–orbit coupling a gap in r²SCAN+rVV10 is usually too narrow, so it needn't be nearer the real one than the gap without."], "caution": "Some of these results are doubtful; see the notes after them.", "structure": {"cell": {"a": 6.775, "b": 6.977, "c": 6.96, "beta": 117.62}, "sites": [["Pt", "4e", 0.25, 0.25, 0], ["Se", "4i", 0.1756, 0, 0.3633], ["O", "4i", 0.1055, 0, 0.8616], ["O", "8j", 0.2234, 0.3054, 0.7057]], "relaxed_in": "r²SCAN+rVV10", "before_relaxation": {"source": "a calculated one from the Alexandria database", "space_group": "C2/m", "cell": {"a": 7.758, "b": 6.941, "c": 7.219, "beta": 120.53}, "sites": [["Pt", "4e", 0.25, 0.25, 0], ["Se", "4i", 0.1693, 0, 0.3477], ["O", "4i", 0.1051, 0, 0.8618], ["O", "8j", 0.2497, 0.2982, 0.7232]]}}, "values": {"formation_energy_eV_per_atom": -0.606, "energy_above_hull_meV_per_atom": 95, "cohesive_energy_eV_per_atom": 4.08, "band_gap_eV": 0.94, "gap_is_direct": false, "least_direct_gap_eV": 0.99, "density_g_per_cm3": 7.34, "volume_Å3_per_atom": 14.58, "magnetic_order": "none", "formation_energy_with_spin_orbit_eV_per_atom": -0.599, "band_gap_with_spin_orbit_eV": 0.82, "least_direct_gap_with_spin_orbit_eV": 0.86, "dimensions_of_bonding": 2, "is_polar": false, "nearest_neighbours_Å": {"Se–O": 1.69, "Pt–O": 2.01}, "neighbours": {"Pt": "4 O at 2.01 Å [PtO₄ square, angles 83 to 97°]", "Se": "3 O (2 at 1.69 and 1 at 1.82 Å) [SeO₃ trigonal pyramid]", "O1": "1 Se at 1.82 Å and 2 Pt at 2.01 Å", "O2": "1 Se at 1.69 Å and 1 Pt at 2.01 Å (Se–O–Pt 126°)"}, "shortest_distances_of_other_pairs_Å": {"Pt–Pt": 3.39}, "lowest_mixture_of_other_formulas": [{"formula": "Pt(SeO3)2", "space_group": "Pa-3", "share_of_atoms": 0.7, "formation_energy_eV_per_atom": -0.757, "structure_is_by_analogy": true}, {"formula": "PtO2", "space_group": "Pnnm", "share_of_atoms": 0.2, "formation_energy_eV_per_atom": -0.671, "structure_is_from": "the Materials Project"}, {"formula": "Pt5Se4", "space_group": "P2_1/c", "share_of_atoms": 0.1, "formation_energy_eV_per_atom": -0.362, "structure_is_from": "the Materials Project"}], "energy_above_that_mixture_meV_per_atom": 95}, "notes_on_the_results": {"notes": ["Through its 4 O, Pt shares corners with 2 Pt (Pt–O–Pt 120°) and 4 Se. Through its 3 O, Se shares corners with 4 Pt.", "The strongest bonds, judged by their lengths, form layers, and the shortest contact between those is O–O at 3.05 Å.", "Another structure of this formula, one built by analogy with a form of PdSeO₃, in space group P2_1/m, lies 16 meV per atom below the crystal. That structure has a formation energy of −0.622 eV per atom and 14.6 Å³ per atom, and is listed with 10 atoms in its primitive cell. On its own mesh of k-points, that structure's gap is 2.0 eV in r²SCAN+rVV10.", "No moments survive from a start with parallel spins.", "The band gap is indirect, from the zone-boundary point k = (0, 0, 0.5) to Γ. The least direct gap lies at Γ. Here k is in the reciprocal axes of the conventional cell.", "In our tests on compounds of Rh, Ir, Pd, Pt or Au with oxygen or a halogen, so narrow a gap in r²SCAN+rVV10 was typically 45 to 65% narrower than HSE06's, which may itself be too wide."]}, "run_times": {"relaxation_and_ground_state": ["The learned potential PET-MAD, first guess at the structure, which DFT may not use (10 atoms): 9 s on 4 vCPUs (Intel Xeon).", "r²SCAN+rVV10 single point, 3 runs (10 atoms): from 9 s (100 k-points) to 20 s (60 k-points, spin-polarised) on 4 vCPUs, summing to 45 s.", "r²SCAN+rVV10 relaxation, 3 runs (10 atoms): from 8 s (256 k-points, 2 steps) to 14 s (144 k-points, 7 steps) on 16 vCPUs (AMD EPYC), summing to 36 s.", "r²SCAN+rVV10 single point with band energies, 2 runs (10 atoms, 192 k-points): 7 s (bands at 37 k-points) and 10 s (bands at 241 k-points) on 16 vCPUs (AMD EPYC).", "r²SCAN+rVV10 single point with band energies (10 atoms, 192 k-points, bands at 30 k-points): 14 s on 4 vCPUs (AMD EPYC).", "r²SCAN+rVV10+SOC single point with band energies, 2 runs (10 atoms, 100 k-points): 10 s (bands at 10 k-points) and 10 s (with a search for the band edges over many further k-points) on 16 vCPUs (AMD EPYC).", "Together these used 24 vCPU-minutes."]}}